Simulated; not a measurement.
{"formula": "BiNiF5", "space_group": "C2/c", "property": "dielectric response", "method": {"name": "r²SCAN+U (U = 2.4 eV on Ni) finite displacements for the vibrations and the Born charges, by forces and Berry phases, and HSE06 perturbation theory for the electronic permittivity, at 0 K, in its magnetic order", "program": "dft", "known_error": "In our tests of this method on magnetic insulators in which HSE06 gave a value, most of them with a U, the electronic permittivity was typically 5% from the measured one (12 crystals, whose mean errors reached 10%), and the static one typically 7% (15, many measured at room temperature, whose mean errors reached 21%)."}, "notes": ["Perturbation theory here doesn't take r²SCAN with spin, so the electronic permittivity is HSE06's, on the same structure.", "The indices and the reflectance, at normal incidence, hold well below the gap and above the vibrations, and the polarisability is by Clausius and Mossotti's relation. A single permittivity is a mean over directions, and the single index and the reflectance follow from the mean electronic permittivity. The principal indices are listed lowest first, and the birefringence is their spread.", "Tensors have x along a and y in the plane of a and b, and a Born tensor is that of the atom at its site's listed position, with a row for each direction of the field. An element's sites are numbered in the structure's order.", "The listed frequencies are harmonic, at Γ and transverse, with each degenerate set given once. Stability away from Γ wasn't calculated.", "The values leave out spin–orbit coupling.", "The remaining notes are on the crystal's structure and ground state.", "In our tests on five chlorides and bromides, the gap in r²SCAN with a U was up to 1.5 eV too narrow. We have tested no fluoride, whose gap may be several eV too narrow.", "With spin–orbit coupling a gap in r²SCAN+U is usually too narrow, so it needn't be nearer the real one than the gap without.", "r²SCAN+U can choose the wrong magnetic order, or give one to a crystal that really has none."], "caution": "Some of these results are doubtful; see the notes after them.", "values": {"static_permittivity": 11.5, "electronic_permittivity": 2.61, "ionic_permittivity": 8.91, "refractive_index": 1.61, "principal_refractive_indices": [1.59, 1.618, 1.634], "birefringence": 0.044, "reflectance_below_the_gap": 0.055, "electronic_polarisability_Å3_per_formula_unit": 8.87, "static_permittivity_tensor": [[9.17, 0, -4.97], [0, 8.12, 0], [-4.97, 0, 17.3]], "electronic_permittivity_tensor": [[2.66, 0, 0.02], [0, 2.53, 0], [0.02, 0, 2.63]], "born_charges_e": [{"site": "Bi", "mean": 4.24, "tensor": [[4.36, 0, -0.15], [0, 3.81, 0], [-0.14, 0, 4.55]]}, {"site": "Ni", "mean": 2.4, "tensor": [[2.53, -0.14, 0.25], [-0.26, 2.55, 0.4], [0.23, 0.18, 2.14]]}, {"site": "F1", "mean": -1.25, "tensor": [[-0.7, 0, 0.35], [0, -1.75, 0], [0.35, 0, -1.29]]}, {"site": "F2", "mean": -1.41, "tensor": [[-0.76, -0.16, 0.6], [-0.13, -1.72, 0.3], [0.61, 0.35, -1.77]]}, {"site": "F3", "mean": -1.28, "tensor": [[-2.33, -0.22, -0.83], [-0.15, -0.59, -0.02], [-0.83, -0.08, -0.93]]}], "infrared_active_frequencies_cm-1": [80, 105, 106, 119, 128, 170, 179, 180, 194, 206, 223, 244, 252, 262, 277, 304, 343, 404, 412, 437, 530], "permittivity_that_each_adds": [2.71, 0.19, 0.04, 1.45, 0.4, 0.19, 0.01, 0.37, 1.01, 0.21, 0.22, 0.04, 0.08, 0.0, 0.54, 0.33, 0.14, 0.05, 0.83, 0.08, 0.01], "other_optical_frequencies_cm-1": [5, 28, 49, 91, 113, 127, 151, 182, 202, 212, 217, 233, 267, 341, 362, 378, 511, 529], "highest_polar_longitudinal_frequency_cm-1": 582}, "structure": {"cell": {"a": 9.163, "b": 6.643, "c": 7.724, "beta": 114.98}, "sites": [["Bi", "4e", 0, 0.445, 0.25], ["Ni", "4a", 0, 0, 0], ["F", "4e", 0, 0.0877, 0.25], ["F", "8f", 0.0054, 0.3037, 0.9617], ["F", "8f", 0.236, 0.0125, 0.6205]], "relaxed_in": "r²SCAN+U (U = 2.4 eV on Ni)", "starting_structure": "a calculated one from the Alexandria database"}, "ground_state": {"method": "r²SCAN+U", "program": "dft", "energy_above_hull_meV_per_atom": 68, "magnetic_order": "antiferromagnetic"}, "notes_on_the_results": {"notes": ["Of the 8.91 that the ions add to the mean permittivity, 2.71 comes from the vibration at 80 cm⁻¹ (kinetic energy 42% F, 37% Bi and 21% Ni), 1.45 from that at 119 cm⁻¹ (86% F) and 1.01 from that at 194 cm⁻¹ (66% F and 34% Ni). The polar vibrations' mean frequency, weighted by what each adds and taken over inverse squares, is 118 cm⁻¹.", "The lowest optical vibration's kinetic energy is 97% F, and the highest one's 90% F and 10% Ni.", "The lowest frequency is too near zero to tell whether the crystal would distort, since for such a vibration a real one under 20 cm⁻¹ can't be told from an imaginary one.", "The structure's symmetry forbids piezoelectricity.", "For comparison, the crystal was relaxed again and calculated wholly in PBEsol, with a U of 6.2 eV on Ni. Its volume there is 0.1% larger. Its gap on the k-mesh is then 4.30 eV. That gives a mean electronic permittivity of 2.87 and a static one of 11.6, with the lowest vibration at 29 cm⁻¹. That relaxation, and any run in PBEsol with phonons or Berry phases, count in this record's times, but not in its values."]}, "run_times": {"this_property": ["r²SCAN+U finite-difference Γ-point phonons with their ground state (14 atoms, 48 k-points, spin-polarised): 5.0 min on 16 vCPUs (AMD EPYC).", "r²SCAN+U single point with Berry-phase polarisation, 22 runs (14 atoms, 48 k-points, spin-polarised): 29 to 45 s each on 4 vCPUs (AMD EPYC), summing to 14 min.", "HSE06 single point (14 atoms, 12 k-points, spin-polarised): 20 s on 16 vCPUs (AMD EPYC).", "HSE06 DFPT permittivity and Born charges with their ground state (14 atoms, 12 k-points, further k-points of its own for the field's response, spin-polarised): 7.5 min on 16 vCPUs (AMD EPYC).", "PBEsol+U single point (14 atoms, 48 k-points, spin-polarised): 18 s on 4 vCPUs (AMD EPYC).", "PBEsol+U single point (14 atoms, 192 k-points, spin-polarised): 20 s on 16 vCPUs (AMD EPYC).", "PBEsol+U relaxation (14 atoms, 48 k-points, spin-polarised, 6 steps): 14 s on 16 vCPUs (AMD EPYC).", "PBEsol+U single point with band energies, 3 runs (14 atoms, 192 k-points, spin-polarised): from 22 s (bands at 68 k-points) to 29 s (bands at 185 k-points) on 16 vCPUs (AMD EPYC), summing to 77 s.", "PBEsol+U DFPT Γ-point phonons, permittivity and Born charges with their ground state (14 atoms, 48 k-points, further k-points of its own for the field's response, spin-polarised): 94 s on 16 vCPUs (AMD EPYC).", "Together these used 5.3 vCPU-hours."]}}